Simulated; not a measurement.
{"formula": "Zr2V17", "space_group": "R-3m", "property": "electric field gradients and quadrupole couplings", "method": {"name": "r²SCAN", "program": "dft", "known_error": "In our tests on 74 crystals, none a known magnet or with a U, 83 quadrupole couplings lay typically 10% from the measured ones, but small ones can be far off, and in four salts with nearly degenerate d orbitals Fe's Mössbauer splittings were mostly 1.6 to 3 times too large."}, "notes": ["The gradients are for atoms at rest. Vzz is the tensor's principal value of largest size. A coupling is the size of eQVzz/h, for the isotope's tabulated quadrupole moment Q (Stone, IAEA, INDC(NDS)-0833, 2021). A site's number counts its element's sites in the structure's order.", "The gradients are those of the magnetic state, whose order, uneven filling of the orbitals or slight distortion can give a site a gradient or an asymmetry that the structure's symmetry forbids. Where it makes a site's atoms differ, the largest is given. An NQR line leaves out the hyperfine field of that order, which would split it.", "The remaining notes are on the crystal's structure and ground state.", "r²SCAN can give a metal moments that are too large, or that the real one lacks, and can choose the wrong order."], "caution": "Some of these results are doubtful; see the notes after them.", "structure": {"cell": {"a": 8.856, "c": 12.438}, "sites": [["Zr", "6c", 0, 0, 0.3346], ["V", "6c", 0, 0, 0.0947], ["V", "9d", 0.5, 0, 0.5], ["V", "18f", 0.3051, 0, 0], ["V", "18h", 0.1625, 0.8375, 0.4815]], "relaxed_in": "r²SCAN", "starting_structure": "a calculated one from the Alexandria database"}, "values": {"sites": {"Zr": {"Vzz_1e21_V_per_m2": 4.77, "asymmetry": 0.0, "isotope": "91Zr", "quadrupole_coupling_size_MHz": 20.3, "highest_NQR_line_MHz": 6.09}, "V1": {"Vzz_1e21_V_per_m2": 4.66, "asymmetry": 0.0, "Vzz_axis": "along c (towards a neighbouring V)", "isotope": "51V", "quadrupole_coupling_size_MHz": 5.86, "highest_NQR_line_MHz": 1.26}, "V2": {"Vzz_1e21_V_per_m2": 3.29, "asymmetry": 0.02, "Vzz_axis": "at 34° to its shortest bond (to V)", "isotope": "51V", "quadrupole_coupling_size_MHz": 4.13, "highest_NQR_line_MHz": 0.885}, "V3": {"Vzz_1e21_V_per_m2": -2.2, "asymmetry": 0.03, "Vzz_axis": "at 82° to its shortest bond (to V)", "isotope": "51V", "quadrupole_coupling_size_MHz": 2.76, "highest_NQR_line_MHz": 0.592}, "V4": {"Vzz_1e21_V_per_m2": -1.8, "asymmetry": 0.22, "Vzz_axis": "at right angles to c", "isotope": "51V", "quadrupole_coupling_size_MHz": 2.27, "highest_NQR_line_MHz": 0.484}}}, "ground_state": {"method": "r²SCAN", "program": "dft", "energy_above_hull_meV_per_atom": 111, "magnetic_order": "ferrimagnetic"}, "notes_on_the_results": {"notes": ["By Löwdin's projections, V1's d orbitals hold 3.94 electrons, and dxy + dx²−y² − (dxz + dyz)/2 − dz² is −0.07, with z along the axis of Vzz; V2's d orbitals hold 4.10 electrons, and dxy + dx²−y² − (dxz + dyz)/2 − dz² is −0.09, with z along the axis of Vzz; V3's d orbitals hold 4.03 electrons, and dxy + dx²−y² − (dxz + dyz)/2 − dz² is 0.00, with z along the axis of Vzz. These counts move charge from anions to cations, so they compare only between sites with like neighbours, and to about 0.03 electron. A positive imbalance makes Vzz more positive, but uneven p orbitals, which aren't counted, often outweigh it.", "At Zr, a coarser mesh of k-points may change the gradient by up to a quarter, or by 0.04 × 10²¹ V/m² where it is small."]}, "run_times": {"this_property": ["r²SCAN single point with electric field gradients, 2 runs (19 atoms, spin-polarised): 86 s (400 k-points) and 1.9 min (864 k-points) on 16 vCPUs (Intel Xeon).", "r²SCAN single point (19 atoms, 400 k-points, spin-polarised): 81 s on 16 vCPUs (Intel Xeon).", "Together these used 76 vCPU-minutes."]}}